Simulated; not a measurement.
{"formula": "La2Ga3", "space_group": "Cmce", "property": "relaxed structure and formation energy", "method": {"name": "r²SCAN", "program": "dft", "known_error": "On alloys and other crystals with few anions or none in our tests, it missed measured formation enthalpies by 0.05 eV per atom and volumes by 1.5% on average. Its competing phases and elements may have used any of our builds. Put on one zero, their energies agreed within 0.13 meV per atom in nine of ten, but about one magnetic run in fifty ended in another state."}, "notes": ["A learned potential took the relaxation's first steps, and DFT finished it. No distortion of lower symmetry was looked for, except any that an order of spins or orbitals brings, so the crystal may be unstable against one.", "The hull is built from a list of measured and predicted phases of these elements, in the same method. Most of those were relaxed by a learned potential and then loosely by DFT, which in a few left the potential's cell as it was.", "The states at the Fermi level are averaged over about 0.1 eV.", "A label such as Ga1 counts that element's sites, in the structure's order.", "The formation energy is relative to double hcp La and α-Ga."], "structure": {"cell": {"a": 5.785, "b": 10.651, "c": 7.949}, "sites": [["La", "8f", 0, 0.1551, 0.4002], ["Ga", "4a", 0, 0, 0], ["Ga", "8e", 0.25, 0.4008, 0.25]], "relaxed_in": "r²SCAN", "before_relaxation": {"source": "a guess, made by putting other elements into a known structure and scaling its cell", "space_group": "Cmce", "cell": {"a": 5.618, "b": 10.897, "c": 8.155}, "sites": [["La", "8f", 0, 0.1558, 0.4015], ["Ga", "4a", 0, 0, 0], ["Ga", "8e", 0.25, 0.4044, 0.25]]}}, "values": {"formation_energy_eV_per_atom": -0.668, "energy_above_hull_meV_per_atom": 100, "cohesive_energy_eV_per_atom": 3.94, "band_gap_eV": 0.0, "states_at_fermi_level_per_eV_per_atom": 0.57, "unenhanced_sommerfeld_coefficient_mJ_per_K2_per_mol_of_atoms": 1.34, "density_g_per_cm3": 6.6, "volume_Å3_per_atom": 24.49, "magnetic_order": "none", "dimensions_of_bonding": 3, "is_polar": false, "nearest_neighbours_Å": {"Ga–Ga": 2.68, "La–Ga": 3.19}, "neighbours": {"La": "10 Ga at 3.19 to 3.76 Å and 5 La (1 at 3.66, 2 at 3.75 and 2 at 3.87 Å)", "Ga1": "4 Ga at 2.68 Å and 8 La (4 at 3.42, 2 at 3.58 and 2 at 3.76 Å) [icosahedron]", "Ga2": "4 Ga (2 at 2.68 and 2 at 2.89 Å) and 6 La (2 at 3.19, 2 at 3.22 and 2 at 3.29 Å)"}, "lowest_mixture_of_other_formulas": [{"formula": "LaGa2", "space_group": "P6/mmm", "share_of_atoms": 0.6, "formation_energy_eV_per_atom": -0.819, "structure_is_from": "the Materials Project"}, {"formula": "LaGa", "space_group": "Cmcm", "share_of_atoms": 0.4, "formation_energy_eV_per_atom": -0.69, "structure_is_from": "the Materials Project"}], "energy_above_that_mixture_meV_per_atom": 100}, "notes_on_the_results": {"notes": ["Another structure of this formula, one from Alexandria in space group Cmcm, lies 100 meV per atom below the crystal. That structure has a formation energy of −0.768 eV per atom and 25.7 Å³ per atom, and is listed with 10 atoms in its primitive cell. On its own mesh of k-points, that structure's gap is zero in r²SCAN.", "No lower state came from starting with parallel or opposed spins."]}, "run_times": {"relaxation_and_ground_state": ["The learned potential PET-MAD, first guess at the structure, which DFT may not use (10 atoms): 18 s on 4 vCPUs (Intel Xeon).", "r²SCAN single point, 8 runs (10 atoms): from 16 s (144 k-points, light settings) to 64 s (144 k-points, spin-polarised, light settings) on 4 vCPUs (Intel Xeon), summing to 5.0 min.", "r²SCAN single point, 3 runs (spin-polarised, light settings): from 5 s (10 atoms, 144 k-points) to 28 s (20 atoms, 72 k-points) on 16 vCPUs, summing to 39 s.", "r²SCAN relaxation (10 atoms, 180 k-points, 7 steps): 6 s on 16 vCPUs (AMD EPYC).", "r²SCAN single point with band energies (10 atoms, 192 k-points, bands at 188 k-points): 8 s on 16 vCPUs (AMD EPYC).", "Together these used 35 vCPU-minutes."]}}